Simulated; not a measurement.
{"formula": "MgMnV5O12", "space_group": "P1", "property": "magnetic ground state among collinear orders", "method": {"name": "r²SCAN+U (U = 1.7 eV on Mn and 1 eV on V)", "program": "dft", "known_error": "On oxides and halides with a U in our tests, it told rightly whether a magnet has a net moment or is an antiferromagnet in 158 of 184, missed measured ordered moments by 0.3 μB on average, and gave an order to 10 of 11 that really have none. Its competing phases and elements may have used any of our builds. Put on one zero, their energies agreed within 0.13 meV per atom in nine of ten, but about one magnetic run in fifty ended in another state."}, "notes": ["The moments are spins alone, and a site's is that within a sphere whose radius is about 0.4 of its atom's shortest bond.", "A label such as V1 counts that element's sites, in the structure's order.", "In our tests on oxides, the gap in r²SCAN with a U missed measured ones by 0.5 eV on average, and was about as often too wide as too narrow."], "caution": "Some of these results are doubtful; see the notes after them.", "structure": {"cell": {"a": 5.445, "b": 6.962, "c": 6.969, "alpha": 75.35, "beta": 71.5, "gamma": 71.47}, "sites": [["Mg", "1a", -0.0058, 0.0055, -0.0047], ["Mn", "1a", 0.9957, 0.6193, 0.381], ["V", "1a", 0.0057, 0.5415, 0.8983], ["V", "1a", 0.4973, 0.8084, 0.1947], ["V", "1a", 0.4878, 0.3426, 0.1075], ["V", "1a", 0.5294, 0.8782, 0.6647], ["V", "1a", 0.9868, 0.1007, 0.4675], ["O", "1a", 0.0665, 0.3226, 0.3292], ["O", "1a", 0.0917, 0.9318, 0.2925], ["O", "1a", 0.1359, 0.0214, 0.6691], ["O", "1a", 0.3526, 0.458, 0.8812], ["O", "1a", 0.4098, 0.8645, 0.9328], ["O", "1a", 0.4191, 0.5409, 0.2496], ["O", "1a", 0.5643, 0.7535, 0.463], ["O", "1a", 0.5705, 0.0731, 0.143], ["O", "1a", 0.6491, 0.121, 0.5611], ["O", "1a", 0.8591, 0.326, 0.9735], ["O", "1a", 0.8981, 0.6897, 0.6759], ["O", "1a", 0.9002, 0.7203, 0.0768]], "relaxed_in": "r²SCAN+U (U = 1.7 eV on Mn and 1 eV on V)", "starting_structure": "a calculated one from the Materials Project"}, "values": {"magnetic_order": "ferromagnetic", "kind_of_order_is_decided_in_this_method": true, "net_moment_μB_per_formula_unit": 10.0, "magnetisation_T": 0.5, "site_moments_μB": {"Mn": 4.1, "V1": 0.81, "V2": 1.39, "V3": 0.87, "V4": 0.88, "V5": 0.16, "O5": -0.06, "O6": -0.06, "O7": -0.07, "O8": -0.06}, "list_of_orders": [{"order": "parallel spins", "energy_meV_per_magnetic_atom": 0}, {"order": "spins opposed in none of the Mn–V4 pairs at 3.05 Å, none of the Mn–V2 pairs at 3.17 Å, none of the V1–V4 pairs at 3.43 Å, none of the V2–V3 pairs at 3.47 Å, none of the Mn–V1 pairs at 3.52 Å, none of the V2–V4 pairs at 3.56 Å and half of the V2–V3 pairs at 3.60 Å", "energy_meV_per_magnetic_atom": 2.7}, {"order": "spins opposed in none of the Mn–V4 pairs at 3.05 Å, none of the Mn–V2 pairs at 3.17 Å, none of the V1–V4 pairs at 3.43 Å, none of the V2–V3 pairs at 3.47 Å, none of the Mn–V1 pairs at 3.52 Å, none of the V2–V4 pairs at 3.56 Å and all of the V2–V3 pairs at 3.60 Å", "energy_meV_per_magnetic_atom": 5.3}]}, "ground_state": {"method": "r²SCAN+U", "program": "dft", "energy_above_hull_meV_per_atom": 76}, "notes_on_the_results": {"notes": ["By their coarse meshes of k-points, the list's energies can be several meV off.", "The pairs that O bridges at over 140° are V–O–V at 3.50 to 3.60 Å (142 to 155°).", "This is the lowest state found from 18 collinear starts. The list's distances and energies, per magnetic atom, are from rougher runs with fewer k-points, on the structure relaxed from parallel spins. With the two compared states relaxed and with the full k-points, the best other state of short period (spins opposed in none of the Mn–V4 pairs at 3.05 Å, none of Mn–V2 at 3.17 Å, none of V1–V4 at 3.43 Å, none of V2–V3 at 3.47 Å, none of Mn–V1 at 3.52 Å, none of V2–V4 at 3.56 Å and all of V2–V3 at 3.60 Å) lies 5.0 meV per magnetic atom higher. An order that turns over less often, as with two layers up and two down, or unevenly, as with one spin in four, lies closer to parallel spins, at +2.5 meV per magnetic atom with the full k-points, but isn't counted as the best other state. The list leaves out further states, from +7.6 up. The atoms that count as magnetic here are all of the Mn and 4/5 of the V.", "The electrons with a U may settle in several states, and this is the lowest that a search found in this cell."]}}